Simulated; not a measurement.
{"formula": "Zr2AuGe2", "space_group": "P4/mbm", "property": "orbital make-up of the electronic states", "method": {"name": "r²SCAN, with Löwdin's projections of the states", "program": "our DFT code", "known_error": "In our tests on 61 crystals, our DFT code and VASP agreed within 0.05 eV on a centre and 1 point on a share nine times in ten, but another choice of orbitals often changes a share by 10 to 60% of itself, and typically moves a centre by 0.1 eV, or by 0.3 for an early metal's d and 0.7 for a metal's p."}, "notes": ["Our DFT code projects the states on free atoms' orbitals, made orthogonal by Löwdin's method, and our own script averages over energy, so counts and shares are approximate.", "A shell's centre is the mean energy of the middle 80% of its filled states, over all its element's atoms, and its marks are the means around their 10% and 90% points. Its count includes its share of the bonds, so a formally empty shell has one too.", "Energies are from the Fermi level, and states are counted down to −12 eV, or −17 for Zr 4d, Ge 4s and Ge 4p. A shell may have gaps between its marks, so its centre is a mean and needn't be a level. Weight in a distant band can pull a mark far out, and the centre too.", "Densities of states are of both spins, and are converged to about 5%, except beside narrow peaks and in dips. Those at the Fermi level are averaged over about 0.1 eV, so beside a steep edge they take in its tail.", "The rest of the states lies in shells that aren't named, such as most elements' outer s, or in no orbital, as between the atoms. Most metals' empty p shells aren't projected on, so their neighbours' counts and shares take in part of that weight.", "These states are calculated without spin–orbit coupling, which would split Au 5d."], "values": {"filled_shells": {"Zr 4d": {"electrons_per_atom": 3.2, "centre_eV": -2.65, "lower_mark_eV": -7.2, "upper_mark_eV": -0.5}, "Au 5d": {"electrons_per_atom": 9.6, "centre_eV": -5.49, "lower_mark_eV": -6.4, "upper_mark_eV": -3.6}, "Ge 4s": {"electrons_per_atom": 1.3, "centre_eV": -9.88, "lower_mark_eV": -11.7, "upper_mark_eV": -4.9}, "Ge 4p": {"electrons_per_atom": 3.0, "centre_eV": -4.1, "lower_mark_eV": -7.5, "upper_mark_eV": -1.5}}, "states_at_the_fermi_level_per_eV_per_atom": 0.33, "mean_states_per_eV_per_atom_in_ranges_from_the_fermi_level": {"−1.5 to 0 eV": 0.42, "−0.3 to 0 eV": 0.32, "0 to 0.3 eV": 0.39, "0 to 1.5 eV": 0.65}, "shares_at_the_fermi_level_percent": {"Zr 4d": 78, "Ge 4p": 12, "Au 5d": 5, "Ge 4s": 1, "the rest": 5}, "states_at_the_fermi_level_per_eV_per_atom_of_its_element": {"Zr 4d": 0.64, "Au 5d": 0.075, "Ge 4s": 0.006, "Ge 4p": 0.095}}, "structure": {"cell": {"a": 6.861, "c": 3.91}, "sites": [["Zr", "4g", 0.1783, 0.6783, 0], ["Au", "2b", 0, 0, 0.5], ["Ge", "4h", 0.3733, 0.8733, 0.5]], "relaxed_in": "r²SCAN", "starting_structure": "a calculated one from the Alexandria database"}, "ground_state": {"method": "r²SCAN", "program": "our DFT code", "energy_above_hull_meV_per_atom": 74, "magnetic_order": "none"}, "notes_on_the_results": {"notes": ["Within 1.5 eV of the Fermi level the density of states, per eV and atom and averaged over about 0.1 eV, is highest (0.93) at +1.25 eV. Within 1.5 eV of the Fermi level it is lowest (0.30) at −0.05 eV."]}, "run_times": {"this_property": ["Our DFT code, r²SCAN single point with density of states (10 atoms, 225 k-points, 1,700-point k-mesh for the density of states): 18 s on 16 vCPUs (AMD EPYC)."]}}